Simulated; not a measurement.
{"formula": "Zr3Pd2", "space_group": "P4/mbm", "property": "relaxed structure and formation energy", "method": {"name": "r²SCAN", "program": "dft", "known_error": "On alloys and other crystals with few anions or none in our tests, it missed measured formation enthalpies by 0.05 eV per atom and volumes by 1.5% on average. Its competing phases and elements may have used any of our builds. Put on one zero, their energies agreed within 0.13 meV per atom in nine of ten, but about one magnetic run in fifty ended in another state."}, "notes": ["A learned potential took the relaxation's first steps, and DFT finished it. No distortion of lower symmetry was looked for, except any that an order of spins or orbitals brings, so the crystal may be unstable against one.", "The hull is built from a list of measured and predicted phases of these elements, in the same method. Most of those were relaxed by a learned potential and then loosely by DFT, which in a few left the potential's cell as it was.", "In our tests the cohesive energies of 22 transition metals missed by 0.4 eV per atom on average, and a compound carries its elements' errors in proportion.", "The states at the Fermi level are averaged over about 0.1 eV.", "A label such as Zr1 counts that element's sites, in the structure's order.", "The formation energy is relative to ω-Zr (lower in r²SCAN than its usual form) and fcc Pd (ferromagnetic in r²SCAN, unlike the real metal; the moments lower that metal by about 10 meV per Pd atom).", "Our list of phases has no other structure of this formula, so none was compared."], "caution": "Some of these results are doubtful; see the notes after them.", "values": {"formation_energy_eV_per_atom": -0.511, "energy_above_hull_meV_per_atom": 55, "cohesive_energy_eV_per_atom": 5.57, "band_gap_eV": 0.0, "states_at_fermi_level_per_eV_per_atom": 0.89, "unenhanced_sommerfeld_coefficient_mJ_per_K2_per_mol_of_atoms": 2.09, "density_g_per_cm3": 8.16, "volume_Å3_per_atom": 19.81, "magnetic_order": "none", "dimensions_of_bonding": 3, "is_polar": false, "nearest_neighbours_Å": {"Zr–Pd": 2.77}, "neighbours": {"Zr1": "4 Pd at 3.03 Å and 10 Zr (8 at 3.31 and 2 at 3.34 Å)", "Zr2": "6 Pd (2 at 2.77 and 4 at 2.86 Å) and 6 Zr (4 at 3.31 and 2 at 3.34 Å)", "Pd": "8 Zr (2 at 2.77, 4 at 2.86 and 2 at 3.03 Å) and 1 Pd at 2.78 Å"}, "lowest_mixture_of_other_formulas": [{"formula": "Zr2Pd", "space_group": "I4/mmm", "share_of_atoms": 0.6, "formation_energy_eV_per_atom": -0.49, "structure_is_from": "the Materials Project"}, {"formula": "ZrPd", "space_group": "Cmcm", "share_of_atoms": 0.4, "formation_energy_eV_per_atom": -0.68, "structure_is_from": "the Materials Project"}], "energy_above_that_mixture_meV_per_atom": 55}, "structure": {"cell": {"a": 7.707, "c": 3.335}, "sites": [["Zr", "2a", 0, 0, 0], ["Zr", "4h", 0.1702, 0.6702, 0.5], ["Pd", "4g", 0.3726, 0.8726, 0]], "relaxed_in": "r²SCAN", "before_relaxation": {"source": "a calculated one from the Alexandria database", "space_group": "P4/mbm", "cell": {"a": 7.746, "c": 3.346}, "sites": [["Zr", "2a", 0, 0, 0], ["Zr", "4h", 0.171, 0.671, 0.5], ["Pd", "4g", 0.3729, 0.8729, 0]]}}, "notes_on_the_results": {"notes": ["In a separate calculation of its elastic constants at 0 K, a strain lowered the structure's energy, so it came out mechanically unstable. These values are for it undistorted.", "The relaxed crystal is itself among the listed phases, one from Alexandria.", "No lower state came from starting with parallel or opposed spins."]}, "run_times": {"relaxation_and_ground_state": ["The learned potential PET-MAD, first guess at the structure, which DFT may not use (10 atoms): 16 s on 4 vCPUs (AMD EPYC).", "r²SCAN single point, 10 runs (10 atoms): from 10 s (192 k-points, light settings) to 28 s (192 k-points, spin-polarised, light settings) on 4 vCPUs (AMD EPYC), summing to 3.5 min.", "r²SCAN single point, 6 runs (spin-polarised, light settings): from 10 s (10 atoms, 192 k-points) to 20 s (20 atoms, 96 k-points) on 16 vCPUs (AMD EPYC), summing to 85 s.", "r²SCAN relaxation (10 atoms, 192 k-points, 6 steps): 24 s on 4 vCPUs (AMD EPYC).", "r²SCAN single point with band energies (10 atoms, 216 k-points, bands at 138 k-points): 11 s on 16 vCPUs (AMD EPYC).", "Together these used 42 vCPU-minutes."]}}